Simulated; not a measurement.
{"formula": "AgGaSn", "space_group": "Imm2", "property": "plasma frequency and Fermi velocity", "method": {"name": "r²SCAN", "program": "The DFT code and BoltzTraP2 26.3.1", "known_error": "In our tests on 28 metals, its plasma frequencies missed the measured ones by 13% in the median and were mostly too high, most of all in the magnets Fe and FeSn, at 1.7 and 2.6 times the measured."}, "notes": ["BoltzTraP2 interpolated the bands from 674 irreducible k-points. The sums over the Fermi surface are at 300 K, without spin–orbit coupling. The plasma frequency is Drude's, unscreened. All electrons are taken to have one mean free path λ, which isn't calculated. Correlations that make electrons heavier are left out.", "The remaining notes are on the crystal's structure and ground state.", "r²SCAN puts grey tin, the reference for Sn, about 0.1 eV per atom too far below white tin, the metal (against the real difference in Mehl et al., arXiv:2010.07168). So a metal's formation energy can be about 0.1 eV too high for each Sn atom, as our fit to measured intermetallics also finds, with a wide scatter. That changes its energy above the hull only where elemental Sn is a competing phase."], "values": {"plasma_frequency_eV": 5.69, "rms_fermi_velocity_1e5_m_per_s": 9.83, "resistivity_times_mean_free_path_1e-16_ohm_m2": 16.0, "lowest_plasma_frequency_eV": 5.24, "highest_plasma_frequency_eV": 6.38, "resistivity_times_mean_free_path_along_best_axis_1e-16_ohm_m2": 13.6, "resistivity_times_mean_free_path_along_worst_axis_1e-16_ohm_m2": 17.8}, "structure": {"cell": {"a": 4.449, "b": 12.093, "c": 4.85}, "sites": [["Ag", "2a", 0, 0, 0], ["Ag", "2b", 0, 0.5, 0.1516], ["Ga", "4d", 0, 0.127, 0.5121], ["Sn", "4d", 0, 0.3483, 0.6445]], "relaxed_in": "r²SCAN", "starting_structure": "a calculated one from the Alexandria database"}, "ground_state": {"method": "r²SCAN", "program": "dft", "energy_above_hull_meV_per_atom": 98, "magnetic_order": "none"}, "notes_on_the_results": {"notes": ["The plasma frequency is 6.38 eV along a, 5.37 along c and 5.24 along b, with a root mean square of 5.69. On their own k-mesh, these sums have 0.28 states per eV and atom at the Fermi level.", "The resistivity times λ is 13.6 × 10⁻¹⁶ Ω m² along a, 17.2 along c and 17.8 along b, with a harmonic mean of 16.0."]}, "run_times": {"this_property": ["r²SCAN single point with band energies (6 atoms, 320 k-points, bands at 110 k-points): 32 s on 4 vCPUs (Intel Xeon).", "r²SCAN single point with band energies, 4 runs (6 atoms, 320 k-points): from 11 s to 22 s (both of those: bands at 320 k-points) on 16 vCPUs, summing to 59 s.", "BoltzTraP2, band interpolation and Boltzmann transport, 3 runs (6 atoms, 5 bands): from 12 s (110 irreducible k-points) to 15 s (674 irreducible k-points) on 4 vCPUs (AMD EPYC), summing to 41 s.", "Together these used 21 vCPU-minutes."]}}